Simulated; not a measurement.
{"formula": "PdCuAl3", "space_group": "Cmc2_1", "property": "electric field gradients and quadrupole couplings", "method": {"name": "r²SCAN", "program": "our DFT code", "known_error": "In our tests on 74 crystals, 83 quadrupole couplings of various elements lay typically 10% from the measured ones, and within 25% four times in five, though small ones can be far off."}, "notes": ["The gradients are for atoms at rest. Vzz is the tensor's principal value of largest size. A coupling is the size of eQVzz/h, for the isotope's tabulated quadrupole moment Q (Stone, IAEA, INDC(NDS)-0833, 2021). A site's number counts its element's sites in the structure's order.", "The gradient at Pd is what is left of large parts that cancel. In our repeats of gradients over 0.3 × 10²¹ V/m² that passed our other checks, our DFT code's and VASP's sizes differed by over a quarter at 3 of 36 sites of Pd and 12 of 55 of Pt."], "caution": "Some of these results are doubtful; see the notes after them.", "structure": {"cell": {"a": 4.467, "b": 13.67, "c": 4.658}, "sites": [["Pd", "4a", 0, 0.1422, 0], ["Cu", "4a", 0, 0.3602, 0.1198], ["Al", "4a", 0, 0.054, 0.5006], ["Al", "4a", 0, 0.2476, 0.5412], ["Al", "4a", 0, 0.444, 0.6234]], "relaxed_in": "r²SCAN", "starting_structure": "a calculated one from the Alexandria database"}, "values": {"sites": {"Pd": {"Vzz_1e21_V_per_m2": 0.67, "asymmetry": 0.87, "isotope": "105Pd", "quadrupole_coupling_size_MHz": 10.7, "highest_NQR_line_MHz": 2.88}, "Cu": {"Vzz_1e21_V_per_m2": 0.73, "asymmetry": 0.21, "Vzz_axis": "towards a neighbouring Al", "isotope": "63Cu", "quadrupole_coupling_size_MHz": 3.89, "highest_NQR_line_MHz": 1.96}, "Al1": {"Vzz_1e21_V_per_m2": 1.35, "asymmetry": 0.66, "isotope": "27Al", "quadrupole_coupling_size_MHz": 4.78, "highest_NQR_line_MHz": 1.34}, "Al2": {"Vzz_1e21_V_per_m2": -2.32, "asymmetry": 0.79, "isotope": "27Al", "quadrupole_coupling_size_MHz": 8.22, "highest_NQR_line_MHz": 2.25}, "Al3": {"Vzz_1e21_V_per_m2": 0.54, "asymmetry": 0.25, "isotope": "27Al", "quadrupole_coupling_size_MHz": 1.9, "highest_NQR_line_MHz": 0.562}}}, "ground_state": {"method": "r²SCAN", "program": "our DFT code", "energy_above_hull_meV_per_atom": 106, "magnetic_order": "none"}, "notes_on_the_results": {"notes": ["At Cu, a coarser mesh of k-points changes the gradient by 5%.", "By Löwdin's projections, Cu's d orbitals hold 9.71 electrons, and dxy + dx²−y² − (dxz + dyz)/2 − dz² is −0.02, with z along the axis of Vzz. These counts move charge from anions to cations, so they compare only between sites with like neighbours, and to about 0.03 electron. A positive imbalance makes Vzz more positive, but uneven p orbitals, which aren't counted, often outweigh it.", "At Pd, Al1, Al2 and Al3, a coarser mesh of k-points may change the gradient by up to a quarter, or by 0.04 × 10²¹ V/m² where it is small.", "Where the asymmetry is near 1, Vzz's sign and axis say little.", "The remaining notes are on the crystal's structure and ground state.", "The crystal lies 106 meV per atom above another structure of this formula, one built by analogy with a form of PdPtAl₃, in space group P3m1."]}, "run_times": {"this_property": ["Our DFT code, r²SCAN single point with electric field gradients, 2 runs (10 atoms): 25 s (1,344 k-points) and 41 s (2,592 k-points) on 16 vCPUs (Intel Xeon).", "Our DFT code, r²SCAN single point (10 atoms, 648 k-points): 56 s on 4 vCPUs (Intel Xeon).", "Together these used 21 vCPU-minutes."]}}